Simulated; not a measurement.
{"formula": "NaYbP2S6", "space_group": "P-1", "property": "relaxed structure and ground state", "method": {"name": "PBE+D3", "program": "dft", "in_general": "The crystal is relaxed with density functional theory in a plane-wave PAW code, using PBE+D3, with spin. That is PBE, a GGA functional, with the D3(BJ) correction for dispersion forces. DFT starts from a learned potential's guess (PET-MAD or PET-OMat) where that lies near the starting structure, and from the starting structure too where the guess goes far. A few collinear magnetic orders are tried wherever a moment survives, and the relaxation keeps the starting symmetry unless such an order lowers it. All this is at 0 K, for perfectly ordered crystals, without zero-point energy, spin–orbit coupling or a Hubbard U.", "caveats": ["The ground state's runs didn't search the filling of the open d or f shell, so a state of lower energy, perhaps with a gap, may have been missed."]}, "notes": ["Yb's 4f electrons are in the valence. Functionals often place such levels poorly, and we haven't tested PBE+D3 on them."], "values": {"volume_Å3_per_atom": 21.43, "density_g_per_cm3": 3.49, "formation_energy_eV_per_atom": -0.856, "band_gap_eV": 0.0, "magnetic_order": "ferromagnetic", "net_spin_moment_μB_per_formula_unit": 0.93, "largest_atomic_spin_moment_μB": 0.53}, "structure": {"cell": {"a": 6.794, "b": 7.019, "c": 9.006, "alpha": 87.91, "beta": 87.19, "gamma": 89.08}, "sites": [["Na", "2i", 0.0365, 0.0998, 0.2299], ["Yb", "2i", 0.4825, 0.619, 0.2465], ["P", "2i", 0.1515, 0.5363, 0.5336], ["P", "2i", 0.433, 0.8867, 0.9348], ["S", "2i", 0.1377, 0.5295, 0.7585], ["S", "2i", 0.1974, 0.7904, 0.0627], ["S", "2i", 0.2046, 0.7957, 0.4366], ["S", "2i", 0.3336, 0.3294, 0.4493], ["S", "2i", 0.3495, 0.3179, 0.0641], ["S", "2i", 0.3709, 0.011, 0.7365]], "relaxed_in": "PBE+D3", "starting_structure": "a measured one from the Crystallography Open Database", "before_relaxation": {"space_group": "P-1", "cell": {"a": 6.824, "b": 7.037, "c": 9.107, "alpha": 87.17, "beta": 87.62, "gamma": 88.3}, "sites": [["Na", "2i", 0.0317, 0.1023, 0.2323], ["Yb", "2i", 0.4727, 0.6186, 0.2441], ["P", "2i", 0.15, 0.536, 0.5269], ["P", "2i", 0.4341, 0.8913, 0.9355], ["S", "2i", 0.153, 0.5268, 0.7489], ["S", "2i", 0.2023, 0.7959, 0.059], ["S", "2i", 0.2029, 0.7916, 0.4293], ["S", "2i", 0.3329, 0.3335, 0.4425], ["S", "2i", 0.3536, 0.3193, 0.0595], ["S", "2i", 0.3762, 0.0191, 0.7402]]}}, "measured": ["Measured at an unlisted temperature: a = 6.824 Å, b = 7.037 Å, c = 9.107 Å, α = 87.17°, β = 87.62° and γ = 88.30° (Goh et al., Journal of Solid State Chemistry 160, 195, 2001; COD 1526108). The relaxed volume is 1.8% smaller. In the measured cell, the relaxed fractional coordinates put every atom within 0.14 Å of its measured place."], "notes_on_the_results": {"notes": ["Relaxed NaYbP₂S₆: space group P-1, 20 atoms in the primitive cell, 21.43 Å³ per atom, 3.49 g/cm³", "Neighbours: Na has 8 S at 2.84 to 3.45 Å [1 more S at 4.11 Å]. Yb has 8 S at 2.77 to 3.10 Å. P1 and P2 have 3 S at 2.02 to 2.04 Å and 1 P at 2.24 to 2.25 Å. S1 and S6 have 1 P at 2.02 Å, 1 Yb at 2.77 to 2.81 Å and 1 Na at 2.84 to 2.89 Å. S2 and S3 have 1 P at 2.02 to 2.04 Å, 1 Yb at 2.79 to 2.83 Å and 2 Na (1 at 2.86 to 3.03 and 1 at 3.21 to 3.45 Å). S4 has 1 P at 2.04 Å, 2 Yb at 2.85 and 3.10 Å and 1 Na at 3.36 Å. S5 has 1 P at 2.04 Å, 2 Yb at 2.90 and 2.99 Å and 1 Na at 2.95 Å. The shortest Yb–P distance is 3.35 Å and Na–P 3.57 Å.", "DFT ends in this structure both from the starting structure and from a learned potential's guess.", "Formation energy: −0.856 eV per atom, from bcc Na (space group Im-3m), fcc Yb (space group Fm-3m), black P (space group Cmce; measured enthalpies usually start from red P or else from white P, which lies higher) and orthorhombic S₈ (space group Fddd).", "Magnetism: undecided, since the lowest states are too close to rank with confidence. One has opposed spins and no net moment, and the results here are for another, which is ferromagnetic, with a net moment of 0.93 μB per formula unit (μ₀M = 0.051 T). The moments within atomic spheres, whose radii are about 0.4 of each atom's shortest bond and so grow with it, are Yb 0.53, S2 0.03, S3 0.06 μB.", "This is the lowest state found from 17 collinear starts. On the structure relaxed from parallel spins, rougher runs with fewer k-points give the states these energies in meV per Yb, by the share of Yb–Yb pairs that are opposed: parallel, 0; none at 4.79 Å, none at 4.82 Å, all at 6.79 Å and none at 6.82 Å, +2.7; none at 4.79 Å, none at 4.82 Å, none at 6.79 Å and all at 6.82 Å, +4.8; none at 4.79 Å, all at 4.82 Å, all at 6.79 Å and none at 6.82 Å, +5.8; all at 4.79 Å, none at 4.82 Å, none at 6.79 Å and none at 6.82 Å, +6.2. With the full k-points, and relaxed only where that promised a gain, the best other state lies 3.1 meV per Yb higher. The list leaves out further states, from +5.8 up.", "Band gap (PBE+D3): none, so it is a metal. The density of states at the Fermi level, averaged over about 0.1 eV, is 0.99 per eV per atom. Its spin polarisation is 77%, in favour of the minority spin. It is on the verge of being a half-metal, and isn't counted as one: the majority spin has a gap of 2.66 eV, with the Fermi level within 0.05 eV of its lower edge."]}, "run_times": {"this_calculation": ["PBE+D3 single point, 2 runs (20 atoms, 24 k-points, spin-polarised): 2.5 to 2.8 min each on 4 vCPUs (Intel Xeon).", "PBE+D3 single point, 24 runs: from 11 s (20 atoms, 72 k-points, light settings) to 2.2 min (20 atoms, 80 k-points, spin-polarised, light settings) on 16 vCPUs, summing to 31 min.", "PBE+D3 single point (40 atoms, 112 k-points, spin-polarised): 9.9 min on 32 vCPUs (Intel Xeon).", "PBE+D3 relaxation, 2 runs (20 atoms, spin-polarised): 72 s (36 k-points, 6 steps) and 14 min (90 k-points, 9 steps) on 16 vCPUs.", "PBE+D3 single point, with its SCF unconverged (40 atoms, 112 k-points, spin-polarised): 3.6 min on 16 vCPUs (AMD EPYC).", "PBE+D3 single point with band energies, 3 runs (20 atoms, 224 k-points, spin-polarised): from 98 s (bands at 15 k-points) to 2.3 min (bands at 274 k-points) on 16 vCPUs (AMD EPYC), summing to 5.7 min.", "s-dftd3, D3 dispersion energies at several volumes (20 atoms): 2 s on 4 vCPUs (AMD EPYC).", "Together these used 21 vCPU-hours."]}}